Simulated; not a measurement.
{"formula": "BaAl2Sn2", "space_group": "P4/nmm", "property": "Mössbauer parameters", "of": {"nucleus": "119Sn"}, "method": {"name": "r²SCAN", "program": "dft", "known_error": "In our tests its isomer shifts missed 27 measured ones by 0.12 mm/s on average, and its splittings were typically a quarter off, and too large for tin(II)."}, "notes": ["The parameters are for atoms at rest. Velocities are for the γ ray of 23.87 keV. The splitting has the sign of eQVzz, for the excited level's tabulated quadrupole moment Q of −132 mb (Stone, IAEA, INDC(NDS)-0833, 2021). A site's number counts its element's sites in the structure's order.", "The isomer shift is against CaSnO₃ or SnO₂, from the density at the nucleus by a straight line that is fitted to the measured shifts of 27 sites. How well it ranks similar crystals hasn't been tested.", "Spin–orbit coupling is left out, which can move the gradients at and beside Sn. In our tests it moved some heavy elements' by next to nothing, and Bi's in Bi₂Se₃ by over half."], "caution": "The crystal's structure or ground state is in some doubt; see the notes after the results.", "values": {"sites": {"Sn1": {"isomer_shift_mm_per_s": 2.25, "quadrupole_splitting_mm_per_s": 1.24, "Vzz_1e21_V_per_m2": -15.0, "asymmetry": 0, "Vzz_axis": "along c"}, "Sn2": {"isomer_shift_mm_per_s": 1.8, "quadrupole_splitting_mm_per_s": 0.33, "Vzz_1e21_V_per_m2": -4.01, "asymmetry": 0, "Vzz_axis": "along c (towards a neighbouring Al)"}}, "mean_isomer_shift_mm_per_s": 2.02}, "structure": {"origin_choice": 2, "cell": {"a": 5.107, "c": 10.586}, "sites": [["Ba", "2c", 0.25, 0.25, 0.2501], ["Al", "2a", 0.75, 0.25, 0], ["Al", "2c", 0.25, 0.25, 0.6173], ["Sn", "2b", 0.75, 0.25, 0.5], ["Sn", "2c", 0.25, 0.25, 0.8782]], "relaxed_in": "r²SCAN", "starting_structure": "a calculated one from the Alexandria database"}, "ground_state": {"method": "r²SCAN", "program": "dft", "energy_above_hull_meV_per_atom": 77, "magnetic_order": "none"}, "notes_on_the_results": {"notes": ["By Löwdin's projections, Sn1's valence shell holds 1.38 s and 2.70 p electrons, of which the p orbital along the axis of Vzz holds 1.05 electrons, and the two across it 0.83 each on average; Sn2's valence shell holds 1.24 s and 2.88 p electrons, of which the p orbital along the axis of Vzz holds 0.98 electrons, and the two across it 0.95 each on average. These counts move charge from anions to cations, so they compare only between sites with like neighbours, and to about 0.03 electron. In our tests such counts followed large changes of a gradient, but not always those of about 10%. In a few test crystals an s electron was worth about +3.6 mm/s of shift, and a p electron −0.4.", "The remaining notes are on the crystal's structure and ground state.", "Another structure of this formula, one built by analogy with a form of BaAl₂Ge₂, in space group Pnma, lies 43 meV per atom below the crystal."]}, "run_times": {"this_property": ["r²SCAN single point with electric field gradients (10 atoms, 1,440 k-points): 15 s on 16 vCPUs (AMD EPYC).", "r²SCAN single point with electric field gradients (10 atoms, 648 k-points): 26 s on 4 vCPUs (AMD EPYC).", "r²SCAN single point (10 atoms, 300 k-points): 22 s on 4 vCPUs (AMD EPYC).", "Together these used 7.2 vCPU-minutes."]}}